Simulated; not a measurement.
{"formula": "C2H12FeN10O6", "space_group": "P-1", "property": "optical response and colour of a metal", "method": {"name": "r²SCAN+rVV10", "program": "dft", "known_error": "In our tests on 21 metals, its reflectance near 633 nm missed the measured one by 4 percentage points in the median, but by 19 to 28 in copper, TiN and AuAl₂, and in an earlier test by 38 in VN."}, "notes": ["The spectrum is that of independent particles, without local fields or spin–orbit coupling. The free electrons' damping isn't calculated, but taken as 0.1 eV. The transitions between bands are smeared by 0.1 eV, and their lifetimes, which would smooth peaks and dips, are left out.", "A reflectance is a flat surface's at normal incidence, and the colour is that of its mirror reflection in daylight. They and ε are means over polarisations. The film is free-standing and has that mean ε, and the sunlight is AM1.5G. The sphere is far smaller than the wavelength, and a value for a range is a mean over photon energy.", "The remaining notes are on the crystal's structure and ground state.", "Without a U, r²SCAN+rVV10 can turn an insulating salt or complex with moments into a metal.", "r²SCAN+rVV10 can give a metal moments that are too large, or that the real one lacks, and can choose the wrong order."], "caution": "The crystal's structure or ground state is in some doubt; see the notes after the results.", "structure": {"cell": {"a": 6.11, "b": 6.64, "c": 7.567, "alpha": 77.64, "beta": 74.96, "gamma": 70.91}, "sites": [["Fe", "1a", 0, 0, 0], ["C", "2i", 0.2005, 0.1251, 0.5663], ["O", "2i", 0.1347, 0.2165, 0.0542], ["O", "2i", 0.3385, 0.8004, 0.9285], ["O", "2i", 0.3608, 0.4538, 0.7996], ["N", "2i", 0.0246, 0.1499, 0.719], ["N", "2i", 0.1141, 0.6814, 0.5228], ["N", "2i", 0.1147, 0.2295, 0.4148], ["N", "2i", 0.1688, 0.728, 0.3431], ["N", "2i", 0.4266, 0.0092, 0.579], ["H", "2i", 0.1574, 0.22, 0.1781], ["H", "2i", 0.2239, 0.305, 0.9584], ["H", "2i", 0.2903, 0.5208, 0.69], ["H", "2i", 0.341, 0.6629, 0.8933], ["H", "2i", 0.4173, 0.8715, 0.812], ["H", "2i", 0.4702, 0.6226, 0.2422]], "relaxed_in": "r²SCAN+rVV10", "starting_structure": "a measured one from the Crystallography Open Database"}, "values": {"unscreened_plasma_energy_of_free_electrons_eV": null, "polarisation_of_plasmon_and_onset": "none, as they are those of the mean ε", "lowest_plasmon_eV": null, "interband_onset_eV": null, "reflectance_percent": {"450 nm": 17, "550 nm": 11, "633 nm": 9, "650 nm": 9}, "permittivity_at_633_nm": {"ε1": 3.6, "ε2": 0.01}, "interband_ε2": {"0.5 eV": 0.4, "0.75 eV": 0.13, "1 eV": 0.01, "1.25 eV": 0.0, "1.5 eV": 0.0, "2 eV": 0.0, "3 eV": 2.9, "5 eV": 0.66}, "colour_CIELAB": {"L*": 40, "a*": 1, "b*": -14, "C*": 14}, "sunlight_absorbed_by_an_opaque_piece_percent": 88, "daylight_through_a_10_nm_film_percent": 94, "width_of_hyperbolic_range_eV": 0.53, "absorption_of_a_small_sphere_in_water_um2_per_um3": {"400 to 700 nm": 3.9, "700 to 1350 nm": 0.13}, "mean_interband_ε2_from_800_to_2500_nm": 0.08}, "ground_state": {"method": "r²SCAN+rVV10", "program": "dft", "energy_above_hull_meV_per_atom": 223, "magnetic_order": "ferromagnetic", "kind_of_order_is_decided_in_this_method": false}, "notes_on_the_results": {"notes": ["In this method it is a semimetal, whose few free carriers depend on how the Fermi level is smeared. Their plasma energy comes out about 0.7 eV (1.2 at 44° from c, 0.2 at 32° from a and 0.1 at 7° from b), which is too rough to count as a value, and the plasmon gets none either.", "Up to 8 eV, the mean ε₂ of the transitions between bands has local peaks of 3.7 at 2.8 eV, 1.6 at 4.7 eV, 1.4 at 5.4 eV and 3.1 at 7.0 eV. It is already over 1 at 0.3 eV, the lowest energy that is looked at, so no onset is given. But it falls under 1 higher up. Counting only energies below 5 eV, it stays there longest from 0.39 eV, and that stretch ends at 2.51 eV.", "At 633 nm, by axis, ε is 2.4 + 0.00i at 15° from b, 2.9 + 0.01i nearly perpendicular to the ab plane and 5.4 + 0.01i at 33° from a. Depending on the polarisation, the reflectance runs from 5 to 16%, a contrast of 11 points.", "Between 0.5 and 5 eV, a small sphere of it in water absorbs with its most prominent peak at 3.26 eV, where its cross-section for each volume is 49 μm² per μm³ and ε is −2.4 + 1.8i for the polarisation that absorbs most. The sphere's plasmon needs ε₁ near −3.5 and a small ε₂.", "From 0.3 eV, the lowest energy that is looked at, to 0.83 eV the crystal is hyperbolic: ε₁ is negative for one polarisation and positive for another, and in both larger in size than ε₂. The loss matters least at 0.55 eV, where ε is −5.7 + 1.2i at 43° from c and 2.2 + 0.15i at 18° from b. Its upper end is set by the negative ε₁, and just beyond it ε is −0.27 + 0.28i at 41° from c. The next widest such range is from 3.22 to 3.42 eV.", "These are the figures of the magnetic order that is given, and can change much with that order. The plasma energy and colour can be far off if the moments are false. Local fields would change ε most for light polarised perpendicular to its chains.", "The remaining notes are on the crystal's structure and ground state.", "Its volume ends 9% smaller than in the measured structure from which it began. The calculation leaves out thermal and zero-point expansion.", "The magnetic order is undecided, since the lowest states are too close to rank with confidence."]}, "run_times": {"this_property": ["r²SCAN+rVV10 single point with independent-particle optics (31 atoms, 384 k-points, 102 empty bands, spin-polarised): 2.1 h on 16 vCPUs (AMD EPYC)."]}}